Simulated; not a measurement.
{"formula": "SrZrO3", "space_group": "P4/mbm", "property": "elastic stiffness", "method": {"name": "r²SCAN, from the stresses under strains of about 1% with the atoms relaxed, at 0 K", "program": "dft", "known_error": "In our tests of r²SCAN on semiconductors and insulators without moments, the bulk modulus was typically 6% from the measured one (167 crystals), and the shear modulus 4%, mostly too high (57)."}, "notes": ["The constants are the independent ones, in Voigt's notation, with x along a and y in the plane of a and b.", "The first three moduli are a polycrystal's, as Hill's means of Reuss's and Voigt's bounds, and they give the sound speeds and the Debye temperature. The hydrostatic bulk modulus is a single crystal's, in the limit of zero pressure. The minimum conductivity is Cahill's estimate of what vibrations alone would carry in the same solid fully disordered, at high temperature, and isn't the crystal's.", "An elastically stable crystal can still have unstable vibrations.", "The remaining notes are on the crystal's structure and ground state.", "The gap in r²SCAN is typically 20 to 30% too narrow, by our tests."], "structure": {"cell": {"a": 5.775, "c": 4.185}, "sites": [["Sr", "2c", 0, 0.5, 0.5], ["Zr", "2a", 0, 0, 0], ["O", "2b", 0, 0, 0.5], ["O", "4g", 0.1941, 0.6941, 0]], "relaxed_in": "r²SCAN", "starting_structure": "a calculated one from the Open Quantum Materials Database"}, "values": {"bulk_modulus_GPa": 157, "shear_modulus_GPa": 97.8, "young_modulus_GPa": 243, "poisson_ratio": 0.24, "elastically_stable": true, "elastic_constants_GPa": {"C11": 251, "C12": 91.3, "C13": 98.1, "C33": 359, "C44": 94.7, "C66": 114}, "density_g_per_cm3": 5.4, "hydrostatic_bulk_modulus_GPa": 155, "bulk_modulus_bounds_GPa": [155, 160], "shear_modulus_bounds_GPa": [96.8, 98.9], "universal_anisotropy_index": 0.14, "bulk_over_shear_modulus": 1.61, "young_moduli_along_x_y_z_GPa": [206, 206, 303], "linear_compressibilities_along_x_y_z_per_TPa": [2.52, 2.52, 1.41], "longitudinal_sound_speed_km_per_s": 7.3, "transverse_sound_speed_km_per_s": 4.26, "mean_sound_speed_km_per_s": 4.72, "debye_temperature_K": 584, "minimum_lattice_thermal_conductivity_W_per_m_K": 1.5}, "measured": ["Measured on SrZrO3 (Pnma): Poisson's ratio 0.25.", "Measured on SrZrO3 (perovskite, Pnma): Young's modulus 170 GPa.", "Measured on SrZrO3 (Pnma): bulk modulus 157 GPa (powder, quoted from McKnight et al. and Knight and Bull).", "Measured on SrZrO3 (Pnma): density 5.48 g/cm³.", "Measured on SrZrO3 (perovskite, Pnma): density 5.458 g/cm³ (from unit-cell volume).", "Measured on SrZrO3 (Pnma): density 5.45 g/cm³."], "ground_state": {"method": "r²SCAN", "program": "dft", "energy_above_hull_meV_per_atom": 17, "magnetic_order": "none"}, "notes_on_the_results": {"notes": ["The remaining notes are on the crystal's structure and ground state.", "The crystal's relaxation began in space group Pmc2_1 with 10 atoms in the primitive cell, and ended within 0.03 Å of the higher symmetry of space group P4/mbm.", "The crystal lies 17 meV per atom above another structure of this formula, a measured one (COD 1528398) in space group Pnma."]}, "run_times": {"this_property": ["r²SCAN relaxation in a fixed cell for the elastic constants, 6 runs (10 atoms, 128 k-points, 3 steps): 9 to 11 s each on 16 vCPUs (AMD EPYC), summing to 57 s."]}}